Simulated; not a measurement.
{"material": "ScPtSi", "space_group": "Pnma (62)", "method": "Plane-wave PAW DFT in our DFT code, on a perfect, fully ordered crystal, which may really be disordered, or stable only at another pressure or temperature. The main method, r²SCAN, relaxed it at 0 K within its space group, and searched its primitive cell for a lower electronic or magnetic state. Its Fermi surface is in r²SCAN, PBEsol, LAK (the meta-GGA of Lebeda, Aschebrock and Kümmel), HSE06 and r²SCAN with spin–orbit coupling, all from that structure and any moments, with no further search. Spin–orbit coupling is left out unless it's named. The interpolated bands were cut into sheets at a row of energies, for a thermal mean at 295 K, and Chambers's formula was summed over the electrons' semiclassical orbits on them, without magnetic breakdown. Except in any section on phonons, the scattering isn't calculated. Every state is assumed to have either the same mean free path λ or the same relaxation time, whose size then cancels from the weak-field Hall coefficient.", "definitions": "The Hall tensor R is that of E = (R B) × J, and is negative for electrons. Its mean is a third of its trace. The Hall density is 1/|eR|, from that mean, and counts the carriers only for a single round pocket. ρλ is the resistivity times an equal path, and its mean is that of the mean conductivity. The Hall mobility is the size of the mean R over the mean resistivity, so in an anisotropic metal it mixes directions. It's left out where the anisotropy is extreme, or puts it above the mobility for every choice of axes. The ballistic conductance is per area of the named plane. x lies along a, y in the plane of a and b, and z at right angles to both.", "tests": "Our tests, as shares of a Hall tensor's largest component (or of 0.5e-10 m³/C, if that is more), for assumed scattering: in the main method, finer meshes and sheets moved about 4,000 metals' tensors at 0 K by a median 0.3%, about one in 100 by over 10%, and the worst by 56%. Our own sum over the triangles stands in for the orbits where the usual sheets failed, where ρλ differs over tenfold between directions, or where the tensors at 0 and 295 K lie very far apart. In PBEsol, VASP with BoltzTraP2 repeated 131 cells of up to 8 atoms within a median 2.5% for equal paths and 5% for equal times, though a tenth were over about 20% off, and the worst 73%. The finer settings moved the mean transverse magnetoresistance at 100 T nm by a median 0.3% of itself and up to 20%, where it's over 0.001%. HSE06's k-mesh is twice as coarse as the others', and neither it nor the phonons' meshes were tested.", "lab_check": "Our Hall coefficients missed their lab check, which was fixed beforehand for equal paths. In 15 nonmagnetic compounds at room temperature, two of them silicides and none an aluminide, the main method's differed from the measured ones by a median 59%, with one sign wrong, and 5 of 14 elements' signs were wrong too. For equal times the compounds' differed by 57%, with no sign wrong. With the phonons' own scattering they differed by 39%, with no sign wrong, in the 14 that gave a value. Most of the measurements are of films or were read off figures, and three doubtful ones were left out. Other studies of three of our worst misses, which we looked for only afterwards, differ from those used by up to tenfold and lie nearer to ours, so these figures may overstate our errors up to twofold.", "series": ["Crystals in Pnma with 4 Pt, 4 Si and 4 X in the primitive cell: Hall coefficients", "Crystals in Pnma with 4 Sc, 4 Si and 4 X in the primitive cell: Hall coefficients", "Crystals in Pnma with 4 Pt, 4 Sc and 4 X in the primitive cell: Hall coefficients"], "doubts": ["Some of these results are doubtful; see the notes after them."], "with_the_phonons'_scattering": "Its phonons weren't calculated, so its stability is unchecked too.", "Hall_coefficient_at_295_K_for_assumed_scattering_1e-10_m3_C": {"r²SCAN": {"equal_mean_free_paths": {"field along a": 3.93, "field along b": 2.14, "field along c": 3.08, "mean": 3.05}, "equal_relaxation_times": {"field along a": 5.68, "field along b": 1.22, "field along c": 2.72, "mean": 3.21}}, "PBEsol": {"equal_mean_free_paths": {"field along a": 3.8, "field along b": 1.67, "field along c": 2.61, "mean": 2.69}, "equal_relaxation_times": {"field along a": 5.44, "field along b": 0.847, "field along c": 2.36, "mean": 2.88}}, "LAK": {"equal_mean_free_paths": {"field along a": 3.75, "field along b": 2.68, "field along c": 3.01, "mean": 3.15}, "equal_relaxation_times": {"field along a": 5.74, "field along b": 1.53, "field along c": 2.74, "mean": 3.34}}, "HSE06": {"equal_mean_free_paths": {"field along a": 3.73, "field along b": 3.67, "field along c": 3.16, "mean": 3.52}, "equal_relaxation_times": {"field along a": 5.68, "field along b": 2.48, "field along c": 2.56, "mean": 3.57}}, "r²SCAN with spin–orbit coupling": {"equal_mean_free_paths": {"field along a": 4.0, "field along b": 3.62, "field along c": 2.94, "mean": 3.52}, "equal_relaxation_times": {"field along a": 5.65, "field along b": 0.725, "field along c": 3.05, "mean": 3.14}}}, "its_mean_for_equal_paths": {"sign": "All 5 methods with a value have it positive, though they share that assumption.", "range_across_methods_1e-10_m3_C": 0.83, "as_percent_of_their_mean_size": 26.0}, "from_that_mean": {"r²SCAN": {"sign": "as of holes", "Hall_density_1e22_per_cm3": 2.05, "Hall_density_per_atom": 0.339, "Hall_mobility_for_each_nm_of_path_cm2_V_s": 1.72}, "PBEsol": {"sign": "as of holes", "Hall_density_1e22_per_cm3": 2.32, "Hall_density_per_atom": 0.384, "Hall_mobility_for_each_nm_of_path_cm2_V_s": 1.57}, "LAK": {"sign": "as of holes", "Hall_density_1e22_per_cm3": 1.98, "Hall_density_per_atom": 0.329, "Hall_mobility_for_each_nm_of_path_cm2_V_s": 1.75}, "HSE06": {"sign": "as of holes", "Hall_density_1e22_per_cm3": 1.77, "Hall_density_per_atom": 0.294, "Hall_mobility_for_each_nm_of_path_cm2_V_s": 1.91}, "r²SCAN with spin–orbit coupling": {"sign": "as of holes", "Hall_density_1e22_per_cm3": 1.77, "Hall_density_per_atom": 0.294, "Hall_mobility_for_each_nm_of_path_cm2_V_s": 1.85}}, "by_band_in_r²SCAN_for_equal_paths": {"about": "The bands near the Fermi level, upwards in energy, but for those with next to no part. Two that a screw axis sticks together on a face of the zone count as one.", "bands": [{"percent_of_the_conductivity": 11.2, "part_of_the_mean_Hall_coefficient_1e-10_m3_C": 2.41}, {"percent_of_the_conductivity": 42.8, "part_of_the_mean_Hall_coefficient_1e-10_m3_C": 0.951}, {"percent_of_the_conductivity": 46.0, "part_of_the_mean_Hall_coefficient_1e-10_m3_C": -0.313}]}, "magnetoresistance": {"about": "The rise of the resistivity in a field, in % and to no finer than 0.001, for equal paths. It depends only on the field times the path. A mean is over fields and currents along x, y and z. These values have no lab check.", "transverse_mean": {"r²SCAN": {"100 T nm": 1.8, "1000 T nm": 39.0}, "PBEsol": {"100 T nm": 2.1, "1000 T nm": 44.0}, "LAK": {"100 T nm": 1.7, "1000 T nm": 37.0}, "HSE06": {"100 T nm": 1.4, "1000 T nm": 33.0}, "r²SCAN with spin–orbit coupling": {"100 T nm": 2.6, "1000 T nm": 69.0}}, "longitudinal_mean": {"r²SCAN": {"100 T nm": 1.1, "1000 T nm": 20.0}, "PBEsol": {"100 T nm": 1.3, "1000 T nm": 23.0}, "LAK": {"100 T nm": 1.0, "1000 T nm": 19.0}, "HSE06": {"100 T nm": 0.83, "1000 T nm": 18.0}, "r²SCAN with spin–orbit coupling": {"100 T nm": 0.68, "1000 T nm": 12.0}}, "in_r²SCAN_at_100_T_nm": {"field along x": {"current along x": 1.5, "current along y": 0.2, "current along z": 3.1}, "field along y": {"current along x": 1.7, "current along y": 0.1, "current along z": 2.9}, "field along z": {"current along x": 2.8, "current along y": 0.3, "current along z": 1.7}}}, "Fermi_surface": {"r²SCAN": {"rho_lambda_1e-16_ohm_m2": {"along a": 25.2, "along b": 10.2, "along c": 31.9, "mean": 17.7}, "mean_speed_1e5_m_s": 5.41, "ballistic_conductance_1e15_S_m2": {"(001)": 0.28, "(100)": 0.347, "(010)": 0.603, "(110)": 0.535, "(101)": 0.325, "(011)": 0.551, "(111)": 0.501}}, "PBEsol": {"rho_lambda_1e-16_ohm_m2": {"along a": 22.7, "along b": 10.3, "along c": 29.5, "mean": 17.2}, "mean_speed_1e5_m_s": 4.99, "ballistic_conductance_1e15_S_m2": {"(001)": 0.299, "(100)": 0.376, "(010)": 0.604, "(110)": 0.538, "(101)": 0.348, "(011)": 0.555, "(111)": 0.507}}, "LAK": {"rho_lambda_1e-16_ohm_m2": {"along a": 25.7, "along b": 10.2, "along c": 33.6, "mean": 18.0}, "mean_speed_1e5_m_s": 5.52, "ballistic_conductance_1e15_S_m2": {"(001)": 0.269, "(100)": 0.341, "(010)": 0.601, "(110)": 0.531, "(101)": 0.318, "(011)": 0.546, "(111)": 0.496}}, "HSE06": {"rho_lambda_1e-16_ohm_m2": {"along a": 27.1, "along b": 10.2, "along c": 36.0, "mean": 18.4}, "mean_speed_1e5_m_s": 6.43, "ballistic_conductance_1e15_S_m2": {"(001)": 0.255, "(100)": 0.324, "(010)": 0.596, "(110)": 0.527, "(101)": 0.304, "(011)": 0.539, "(111)": 0.49}}, "r²SCAN with spin–orbit coupling": {"rho_lambda_1e-16_ohm_m2": {"along a": 30.1, "along b": 10.0, "along c": 40.8, "mean": 19.1}, "mean_speed_1e5_m_s": 4.96, "ballistic_conductance_1e15_S_m2": {"(001)": 0.236, "(100)": 0.299, "(010)": 0.596, "(110)": 0.521, "(101)": 0.28, "(011)": 0.534, "(111)": 0.482}}}, "at_0_K": {"Hall_coefficient_1e-10_m3_C": {"r²SCAN": {"equal_mean_free_paths": {"field along a": 3.92, "field along b": 2.27, "field along c": 3.28, "mean": 3.16}, "equal_relaxation_times": {"field along a": 5.66, "field along b": 0.982, "field along c": 2.77, "mean": 3.14}}}, "largest_change_of_a_component_with_finer_meshes_and_sheets_in_r²SCAN": {"equal_mean_free_paths": {"1e-10_m3_C": 0.011, "percent_of_the_largest_component": 0.3}, "equal_relaxation_times": {"1e-10_m3_C": 0.005, "percent_of_the_largest_component": 0.1}}}, "copper_calculated_likewise": {"Hall_coefficient_at_295_K_1e-10_m3_C": {"with_the_phonons'_scattering": {"r²SCAN": -0.399, "PBEsol": -0.389, "RPBE": -0.477}, "equal_mean_free_paths": {"r²SCAN": -0.357, "PBEsol": -0.358, "LAK": -0.35, "HSE06": -0.375}, "equal_relaxation_times": {"r²SCAN": -0.452, "PBEsol": -0.453, "LAK": -0.444, "HSE06": -0.472}}, "transverse_magnetoresistance_at_100_T_nm_percent": {"r²SCAN": 0.027, "PBEsol": 0.027, "LAK": 0.027, "HSE06": 0.028}}, "structure_in_r²SCAN": {"conventional_cell": {"lengths_A": [6.6072, 4.1384, 7.2727], "angles_deg": [90.0, 90.0, 90.0]}, "primitive_vectors_A": [[6.6072, 0.0, 0.0], [0.0, 4.1384, 0.0], [0.0, 0.0, 7.2727]], "fractional_sites": [["Sc", 0.0024, 0.25, 0.2011], ["Sc", 0.4976, 0.75, 0.7011], ["Sc", 0.9976, 0.75, 0.7989], ["Sc", 0.5024, 0.25, 0.2989], ["Pt", 0.2998, 0.25, 0.916], ["Pt", 0.2002, 0.75, 0.416], ["Pt", 0.7002, 0.75, 0.084], ["Pt", 0.7998, 0.25, 0.584], ["Si", 0.1914, 0.25, 0.5927], ["Si", 0.3086, 0.75, 0.0927], ["Si", 0.8086, 0.75, 0.4073], ["Si", 0.6914, 0.25, 0.9073]]}, "notes_on_the_results": {"doubts": ["In HSE06 the program warned of a possible lower state, with a gap or unpaired spins, though true metals can get that warning too. None was searched for.", "In r²SCAN its ρλ differs 3.1-fold between directions, so a polycrystal's Hall coefficient can lie far from this mean."]}, "run_times": ["r²SCAN relaxation of the crystal, with a search for lower electronic states, in our DFT code (12 atoms): 189 s on 32 vCPUs (AMD EPYC).", "r²SCAN Fermi sheets at 295 K, with their orbits in a magnetic field, in our DFT code (12 atoms): 371 s on 16 vCPUs (Intel Xeon).", "r²SCAN Fermi sheets at 0 K, with their orbits in a magnetic field, in our DFT code, 2 runs (12 atoms): 68 to 193 s each on 16 vCPUs (AMD EPYC, AMD EPYC 9755).", "PBEsol Fermi sheets at 295 K, with their orbits in a magnetic field, in our DFT code (12 atoms): 248 s on 16 vCPUs (AMD EPYC).", "LAK Fermi sheets at 295 K, with their orbits in a magnetic field, in our DFT code (12 atoms): 188 s on 16 vCPUs (AMD EPYC).", "HSE06 Fermi sheets at 295 K, with their orbits in a magnetic field, in our DFT code (12 atoms): 429 s on 16 vCPUs (Intel Xeon).", "r²SCAN with spin–orbit coupling Fermi sheets at 295 K, with their orbits in a magnetic field, in our DFT code (12 atoms): 665 s on 16 vCPUs (Intel Xeon)."]}